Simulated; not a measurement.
{"formula": "Ce2Co2Ge2C", "space_group": "C2/m", "property": "band gap", "method": {"name": "HSE06, without phonons or spin–orbit coupling", "program": "dft", "known_error": "In our tests HSE06 closed several narrow gaps, of up to 0.3 eV, and an optical one of 0.75 eV. A zero can also be false where the real crystal has a lower symmetry."}, "notes": ["The remaining notes are on the crystal's structure and ground state.", "r²SCAN leaves the 4f electron of trivalent Ce at the Fermi level, which can make an insulator a metal. A partly filled 4f shell has several states in r²SCAN, and a calculation can end in one that is up to 0.1 eV per atom above the lowest.", "r²SCAN can give a metal moments that are too large, or that the real one lacks, and can choose the wrong order."], "caution": "Some of these results are doubtful; see the notes after them.", "values": {"band_gap_eV": 0.0}, "structure": {"cell": {"a": 11.018, "b": 4.03, "c": 7.062, "beta": 129.44}, "sites": [["Ce", "4i", 0.4441, 0, 0.7069], ["Co", "4i", 0.187, 0, 0.0744], ["Ge", "4i", 0.1733, 0, 0.7212], ["C", "2a", 0, 0, 0]], "relaxed_in": "r²SCAN", "starting_structure": "a calculated one from the Alexandria database"}, "ground_state": {"method": "r²SCAN", "program": "dft", "energy_above_hull_meV_per_atom": 0, "band_gap_eV": 0.0, "magnetic_order": "antiferromagnetic"}, "notes_on_the_results": {"notes": ["The moments change markedly in HSE06: one on Co is 1.51 μB and has turned over, against 0.78 μB in r²SCAN."]}, "run_times": {"this_property": ["HSE06 single point with band energies (14 atoms, 75 k-points, bands at 16 k-points, spin-polarised): 2.4 h on 16 vCPUs (Intel Xeon).", "PBEsol+U single point, 2 runs (14 atoms, 12 k-points, spin-polarised): 22 to 82 s each on 4 vCPUs (AMD EPYC).", "PBEsol+U search for the lowest filling of the orbitals (14 atoms, 12 k-points, spin-polarised, light settings): 58 s on 4 vCPUs (AMD EPYC).", "HSE06 single point with band energies, with its SCF unconverged, 2 runs (14 atoms, 75 k-points, bands at 16 k-points, spin-polarised): 3.7 to 23 min each on 16 vCPUs.", "Together these used 46 vCPU-hours."]}}